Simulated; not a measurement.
{"material": "amorphous Si₀.₇Al₀.₃O₁.₅₉N₀.₁₈ on GaN", "family": "amorphous insulators on GaN and silicon carbide", "design": {"channel": "GaN", "host": "Si", "guest": "Al", "share": 0.3, "nitrogen": 0.1}, "what": "one periodic stack of amorphous Si₀.₇Al₀.₃O₁.₅₉N₀.₁₈ and GaN(0001), with two interfaces", "formula": "Al14Ga120H18N130O79Si32", "method": "Quenched from the melt with the learned potential PET-MAD, and partly relaxed in r²SCAN with the channel's inner planes held. The barriers use this stack's line-up, HSE06 edges for the channel, and dielectric-dependent PBE0 edges for the vibrating glass. The channel is two mirrored halves, whose backs are capped with hydrogen and face each other across a gap.", "check_against_measurements": {"summary": "Barriers for holes were compared with 18 photoemission values from three groups, mostly of simple oxides on GaN. A change of insulator within one group's values was 0.63 eV off, against 1.03 eV for predicting no change, but among the metal oxides alone it was hardly better than predicting no change. Barriers for electrons failed the same check (1.6 eV off, no better than no change), and oxynitrides, the interface's own dipole and the other properties are unchecked.", "properties": {"barrier for holes": {"bar": "missed, with an error in a change of 0.63 eV, where 0.5 was allowed and predicting no change gives 1.03", "least_change_taken_as_resolved": "0.65 eV"}}, "failed": {"barrier for electrons": "an error in a change of 1.63 eV, against a bar of 0.50 and 1.60 for predicting no change"}}, "known_limit": "Against 12 measured cases on GaN and SiC, ten of this method's conduction edges were within about 0.8 eV, as often high as low. MgO's was about 3 eV too low, and that of an oxide of Al and Ti 1.5 eV too high. So a change in the barrier for electrons between insulators was no better than predicting none.", "caveats": ["By our own rule, a cell is partly crystallised if its cations' strongest Bragg peak is over half a perfect crystal's. Glassy ones have 0.15 to 0.4 of it, and some lie between.", "The hybrid's gaps of these glasses can miss those of real films by about 2 eV either way. Silica's is 9.9 eV against a measured 8.9 (Afanas'ev and Stesmans, 2000), and MgO's barriers on GaN are 2.3 eV for holes and 0.1 for electrons, against a measured 1.2 and 2.8 (Supardan and colleagues, 2019)."], "against_photoemission": "This very pair wasn't compared. In the check's SiO₂ on GaN, the barrier for holes is within 0.1 eV of the median of 2 series of measurements (whose values span 1.2 eV). Nitrogen moves the valence edge, and this design may miss by another amount.", "quench_ps": 13.8, "partly_crystallised": false, "strongest_bragg_peak_of_the_cations": 0.344, "barriers_ev": {"electrons": 3.536, "holes": 1.398}, "r2scan_gap_at_one_k_point_ev": 1.495, "largest_force_left_ev_angstrom": 0.104, "structure_from_learned_potential": {"lattice_angstrom": [[9.567, 5.524, 0.0], [-9.567, 5.524, 0.0], [0.0, 0.0, 46.073]], "sites_fractional": [["Ga", 0.0065, 0.5061, 0.6074], ["Ga", 0.1686, 0.8387, 0.6049], ["Ga", 0.0005, 0.9995, 0.6085], ["Ga", 0.1693, 0.3414, 0.6086], ["Ga", 0.338, 0.6709, 0.6069], ["Ga", 0.3501, 0.1769, 0.608], ["Ga", 0.498, 0.495, 0.6099], ["Ga", 0.6687, 0.8376, 0.6097], ["Ga", 0.4981, 0.994, 0.61], ["Ga", 0.6698, 0.3288, 0.6125], ["Ga", 0.8173, 0.6497, 0.6115], ["Ga", 0.8369, 0.165, 0.6053], ["N", 0.1696, 0.6735, 0.5939], ["N", 0.3336, 0.0014, 0.5938], ["N", 0.1729, 0.1705, 0.598], ["N", 0.3349, 0.5013, 0.5941], ["N", 0.5031, 0.8347, 0.5942], ["N", 0.5139, 0.3403, 0.5939], ["N", 0.6624, 0.6666, 0.5962], ["N", 0.8392, 0.0003, 0.5934], ["N", 0.6651, 0.1615, 0.5958], ["N", 0.8343, 0.4961, 0.5956], ["N", 0.9925, 0.8254, 0.5978], ["N", 0.0039, 0.3359, 0.5934], ["Ga", 0.167, 0.6668, 0.5517], ["Ga", 0.3345, 0.0006, 0.5519], ["Ga", 0.168, 0.1677, 0.5533], ["Ga", 0.3341, 0.5001, 0.5523], ["Ga", 0.501, 0.8342, 0.5525], ["Ga", 0.5032, 0.3353, 0.5525], ["Ga", 0.6655, 0.6665, 0.5535], ["Ga", 0.8334, 0.9994, 0.5518], ["Ga", 0.6654, 0.1665, 0.5531], ["Ga", 0.8323, 0.4987, 0.5533], ["Ga", 0.9975, 0.8312, 0.5529], ["Ga", 0.001, 0.3339, 0.5517], ["N", 0.0, 0.5, 0.5387], ["N", 0.1667, 0.8333, 0.5387], ["N", 0.0, 0.0, 0.5387], ["N", 0.1667, 0.3333, 0.5387], ["N", 0.3333, 0.6667, 0.5387], ["N", 0.3333, 0.1667, 0.5387], ["N", 0.5, 0.5, 0.5387], ["N", 0.6667, 0.8333, 0.5387], ["N", 0.5, 0.0, 0.5387], ["N", 0.6667, 0.3333, 0.5387], ["N", 0.8333, 0.6667, 0.5387], ["N", 0.8333, 0.1667, 0.5387], ["Ga", 0.0, 0.5, 0.4962], ["Ga", 0.1667, 0.8333, 0.4962], ["Ga", 0.0, 0.0, 0.4962], ["Ga", 0.1667, 0.3333, 0.4962], ["Ga", 0.3333, 0.6667, 0.4962], ["Ga", 0.3333, 0.1667, 0.4962], ["Ga", 0.5, 0.5, 0.4962], ["Ga", 0.6667, 0.8333, 0.4962], ["Ga", 0.5, 0.0, 0.4962], ["Ga", 0.6667, 0.3333, 0.4962], ["Ga", 0.8333, 0.6667, 0.4962], ["Ga", 0.8333, 0.1667, 0.4962], ["N", 0.1667, 0.6667, 0.4823], ["N", 0.3333, 1.0, 0.4823], ["N", 0.1667, 0.1667, 0.4823], ["N", 0.3333, 0.5, 0.4823], ["N", 0.5, 0.8333, 0.4823], ["N", 0.5, 0.3333, 0.4823], ["N", 0.6667, 0.6667, 0.4823], ["N", 0.8333, 1.0, 0.4823], ["N", 0.6667, 0.1667, 0.4823], ["N", 0.8333, 0.5, 0.4823], ["N", 0.0, 0.8333, 0.4823], ["N", 1.0, 0.3333, 0.4823], ["Ga", 0.1667, 0.6667, 0.4399], ["Ga", 0.3333, 1.0, 0.4399], ["Ga", 0.1667, 0.1667, 0.4399], ["Ga", 0.3333, 0.5, 0.4399], ["Ga", 0.5, 0.8333, 0.4399], ["Ga", 0.5, 0.3333, 0.4399], ["Ga", 0.6667, 0.6667, 0.4399], ["Ga", 0.8333, 1.0, 0.4399], ["Ga", 0.6667, 0.1667, 0.4399], ["Ga", 0.8333, 0.5, 0.4399], ["Ga", 0.0, 0.8333, 0.4399], ["Ga", 1.0, 0.3333, 0.4399], ["N", 0.0, 0.5, 0.426], ["N", 0.1667, 0.8333, 0.426], ["N", 0.0, 0.0, 0.426], ["N", 0.1667, 0.3333, 0.426], ["N", 0.3333, 0.6667, 0.426], ["N", 0.3333, 0.1667, 0.426], ["N", 0.5, 0.5, 0.426], ["N", 0.6667, 0.8333, 0.426], ["N", 0.5, 0.0, 0.426], ["N", 0.6667, 0.3333, 0.426], ["N", 0.8333, 0.6667, 0.426], ["N", 0.8333, 0.1667, 0.426], ["Ga", 0.0, 0.5, 0.3835], ["Ga", 0.1667, 0.8333, 0.3835], ["Ga", 0.0, 0.0, 0.3835], ["Ga", 0.1667, 0.3333, 0.3835], ["Ga", 0.3333, 0.6667, 0.3835], ["Ga", 0.3333, 0.1667, 0.3835], ["Ga", 0.5, 0.5, 0.3835], ["Ga", 0.6667, 0.8333, 0.3835], ["Ga", 0.5, 0.0, 0.3835], ["Ga", 0.6667, 0.3333, 0.3835], ["Ga", 0.8333, 0.6667, 0.3835], ["Ga", 0.8333, 0.1667, 0.3835], ["N", 0.1667, 0.6667, 0.3696], ["N", 0.3333, 1.0, 0.3696], ["N", 0.1667, 0.1667, 0.3696], ["N", 0.3333, 0.5, 0.3696], ["N", 0.5, 0.8333, 0.3696], ["N", 0.5, 0.3333, 0.3696], ["N", 0.6667, 0.6667, 0.3696], ["N", 0.8333, 1.0, 0.3696], ["N", 0.6667, 0.1667, 0.3696], ["N", 0.8333, 0.5, 0.3696], ["N", 0.0, 0.8333, 0.3696], ["N", 1.0, 0.3333, 0.3696], ["H", 0.3333, 1.0, 0.3475], ["H", 0.1667, 0.1667, 0.3475], ["H", 0.3333, 0.5, 0.3475], ["H", 0.5, 0.8333, 0.3475], ["H", 0.6667, 0.6667, 0.3475], ["H", 0.6667, 0.1667, 0.3475], ["H", 0.8333, 0.5, 0.3475], ["H", 0.0, 0.8333, 0.3475], ["H", 1.0, 0.3333, 0.3475], ["Ga", 0.9909, 0.5002, 0.9975], ["Ga", 0.1627, 0.8293, 0.9983], ["Ga", 0.0003, 0.9993, 0.001], ["Ga", 0.1606, 0.3376, 0.0004], ["Ga", 0.3385, 0.6622, 0.9999], ["Ga", 0.3302, 0.1698, 0.0], ["Ga", 0.5024, 0.5047, 0.0036], ["Ga", 0.6593, 0.8381, 0.9973], ["Ga", 0.5029, 0.9968, 0.0014], ["Ga", 0.6624, 0.3265, 0.0042], ["Ga", 0.8158, 0.6552, 0.0004], ["Ga", 0.8319, 0.1625, 0.9986], ["N", 0.1659, 0.6619, 0.0112], ["N", 0.3312, 0.9988, 0.012], ["N", 0.1626, 0.1686, 0.0138], ["N", 0.332, 0.4949, 0.0154], ["N", 0.4967, 0.831, 0.0159], ["N", 0.4978, 0.3345, 0.0149], ["N", 0.6623, 0.6751, 0.0146], ["N", 0.8312, 0.997, 0.0135], ["N", 0.6682, 0.1633, 0.0152], ["N", 0.8279, 0.4978, 0.0151], ["N", 0.992, 0.8266, 0.0122], ["N", 0.9907, 0.3348, 0.0133], ["Ga", 0.1668, 0.6655, 0.0552], ["Ga", 0.3334, 0.9994, 0.0557], ["Ga", 0.1663, 0.1676, 0.0564], ["Ga", 0.3329, 0.4996, 0.0572], ["Ga", 0.5004, 0.8328, 0.057], ["Ga", 0.4994, 0.3334, 0.0573], ["Ga", 0.6666, 0.6692, 0.0569], ["Ga", 0.8321, 0.9993, 0.056], ["Ga", 0.6676, 0.1654, 0.0571], ["Ga", 0.8338, 0.5001, 0.057], ["Ga", 0.9989, 0.8324, 0.0559], ["Ga", 0.9978, 0.3335, 0.0558], ["N", 0.0, 0.5, 0.0703], ["N", 0.1667, 0.8333, 0.0703], ["N", 0.0, 0.0, 0.0703], ["N", 0.1667, 0.3333, 0.0703], ["N", 0.3333, 0.6667, 0.0703], ["N", 0.3333, 0.1667, 0.0703], ["N", 0.5, 0.5, 0.0703], ["N", 0.6667, 0.8333, 0.0703], ["N", 0.5, 0.0, 0.0703], ["N", 0.6667, 0.3333, 0.0703], ["N", 0.8333, 0.6667, 0.0703], ["N", 0.8333, 0.1667, 0.0703], ["Ga", 0.0, 0.5, 0.1127], ["Ga", 0.1667, 0.8333, 0.1127], ["Ga", 0.0, 0.0, 0.1127], ["Ga", 0.1667, 0.3333, 0.1127], ["Ga", 0.3333, 0.6667, 0.1127], ["Ga", 0.3333, 0.1667, 0.1127], ["Ga", 0.5, 0.5, 0.1127], ["Ga", 0.6667, 0.8333, 0.1127], ["Ga", 0.5, 0.0, 0.1127], ["Ga", 0.6667, 0.3333, 0.1127], ["Ga", 0.8333, 0.6667, 0.1127], ["Ga", 0.8333, 0.1667, 0.1127], ["N", 0.1667, 0.6667, 0.1266], ["N", 0.3333, 1.0, 0.1266], ["N", 0.1667, 0.1667, 0.1266], ["N", 0.3333, 0.5, 0.1266], ["N", 0.5, 0.8333, 0.1266], ["N", 0.5, 0.3333, 0.1266], ["N", 0.6667, 0.6667, 0.1266], ["N", 0.8333, 1.0, 0.1266], ["N", 0.6667, 0.1667, 0.1266], ["N", 0.8333, 0.5, 0.1266], ["N", 0.0, 0.8333, 0.1266], ["N", 1.0, 0.3333, 0.1266], ["Ga", 0.1667, 0.6667, 0.1691], ["Ga", 0.3333, 1.0, 0.1691], ["Ga", 0.1667, 0.1667, 0.1691], ["Ga", 0.3333, 0.5, 0.1691], ["Ga", 0.5, 0.8333, 0.1691], ["Ga", 0.5, 0.3333, 0.1691], ["Ga", 0.6667, 0.6667, 0.1691], ["Ga", 0.8333, 1.0, 0.1691], ["Ga", 0.6667, 0.1667, 0.1691], ["Ga", 0.8333, 0.5, 0.1691], ["Ga", 0.0, 0.8333, 0.1691], ["Ga", 1.0, 0.3333, 0.1691], ["N", 0.0, 0.5, 0.183], ["N", 0.1667, 0.8333, 0.183], ["N", 0.0, 0.0, 0.183], ["N", 0.1667, 0.3333, 0.183], ["N", 0.3333, 0.6667, 0.183], ["N", 0.3333, 0.1667, 0.183], ["N", 0.5, 0.5, 0.183], ["N", 0.6667, 0.8333, 0.183], ["N", 0.5, 0.0, 0.183], ["N", 0.6667, 0.3333, 0.183], ["N", 0.8333, 0.6667, 0.183], ["N", 0.8333, 0.1667, 0.183], ["Ga", 0.0, 0.5, 0.2255], ["Ga", 0.1667, 0.8333, 0.2255], ["Ga", 0.0, 0.0, 0.2255], ["Ga", 0.1667, 0.3333, 0.2255], ["Ga", 0.3333, 0.6667, 0.2255], ["Ga", 0.3333, 0.1667, 0.2255], ["Ga", 0.5, 0.5, 0.2255], ["Ga", 0.6667, 0.8333, 0.2255], ["Ga", 0.5, 0.0, 0.2255], ["Ga", 0.6667, 0.3333, 0.2255], ["Ga", 0.8333, 0.6667, 0.2255], ["Ga", 0.8333, 0.1667, 0.2255], ["N", 0.1667, 0.6667, 0.2394], ["N", 0.3333, 1.0, 0.2394], ["N", 0.1667, 0.1667, 0.2394], ["N", 0.3333, 0.5, 0.2394], ["N", 0.5, 0.8333, 0.2394], ["N", 0.5, 0.3333, 0.2394], ["N", 0.6667, 0.6667, 0.2394], ["N", 0.8333, 1.0, 0.2394], ["N", 0.6667, 0.1667, 0.2394], ["N", 0.8333, 0.5, 0.2394], ["N", 0.0, 0.8333, 0.2394], ["N", 1.0, 0.3333, 0.2394], ["H", 0.3333, 1.0, 0.2615], ["H", 0.1667, 0.1667, 0.2615], ["H", 0.3333, 0.5, 0.2615], ["H", 0.5, 0.8333, 0.2615], ["H", 0.6667, 0.6667, 0.2615], ["H", 0.6667, 0.1667, 0.2615], ["H", 0.8333, 0.5, 0.2615], ["H", 0.0, 0.8333, 0.2615], ["H", 1.0, 0.3333, 0.2615], ["N", 0.0168, 0.2229, 0.8026], ["O", 0.8822, 0.3224, 0.693], ["O", 0.7963, 0.5848, 0.7949], ["O", 0.6285, 0.5381, 0.8806], ["Al", 0.1297, 0.677, 0.8505], ["Al", 0.8646, 0.3605, 0.842], ["Si", 0.438, 0.6778, 0.9317], ["O", 0.2732, 0.6611, 0.7595], ["Si", 0.1966, 0.3357, 0.8075], ["Si", 0.1863, 0.5425, 0.6629], ["Si", 0.3803, 0.3305, 0.7732], ["O", 0.6577, 0.3963, 0.6966], ["Si", 0.1097, 0.0126, 0.6721], ["Si", 0.4597, 0.0621, 0.7866], ["Al", 0.196, 0.0714, 0.7893], ["N", 0.4368, 0.8249, 0.9195], ["O", 0.0658, 0.4405, 0.7766], ["Si", 0.8935, 0.957, 0.8777], ["N", 0.5717, 0.2422, 0.8758], ["O", 0.4866, 0.4091, 0.7393], ["Si", 0.456, 0.1193, 0.8524], ["O", 0.9815, 0.9884, 0.65], ["O", 0.7689, 0.9625, 0.8004], ["Al", 0.2531, 0.7175, 0.7209], ["Si", 0.9874, 0.7704, 0.7135], ["Si", 0.1988, 0.1366, 0.9375], ["O", 0.5833, 0.983, 0.967], ["O", 0.0105, 0.4947, 0.8608], ["O", 0.1875, 0.2623, 0.923], ["O", 0.5161, 0.1704, 0.8177], ["Si", 0.4815, 0.0436, 0.7223], ["O", 0.757, 0.705, 0.8369], ["O", 0.0198, 0.9247, 0.8731], ["Si", 0.8926, 0.0294, 0.9442], ["O", 0.9233, 0.5366, 0.9595], ["O", 0.0463, 0.9303, 0.7017], ["Si", 0.4935, 0.2323, 0.9434], ["O", 0.2283, 0.4247, 0.8364], ["O", 0.4587, 0.6281, 0.7342], ["O", 0.1302, 0.8101, 0.9594], ["Si", 0.4795, 0.5173, 0.7157], ["Al", 0.8363, 0.0137, 0.6642], ["O", 0.0384, 0.658, 0.7741], ["O", 0.0264, 0.3681, 0.9152], ["Si", 0.8397, 0.6246, 0.8292], ["Al", 0.7768, 0.0808, 0.7275], ["O", 0.2071, 0.0405, 0.912], ["Si", 0.6481, 0.6761, 0.8633], ["O", 0.2711, 0.1823, 0.7582], ["O", 0.7769, 0.8716, 0.9578], ["O", 0.0027, 0.7061, 0.8347], ["O", 0.4084, 0.0858, 0.6955], ["O", 0.6422, 0.2969, 0.9641], ["Al", 0.9795, 0.4758, 0.8987], ["O", 0.1163, 0.748, 0.7181], ["O", 0.2938, 0.9863, 0.7917], ["O", 0.0255, 0.9858, 0.8024], ["O", 0.2041, 0.953, 0.6554], ["O", 0.5184, 0.7333, 0.7867], ["Si", 0.7198, 0.5523, 0.6809], ["Si", 0.928, 0.048, 0.8133], ["Al", 0.6688, 0.3531, 0.8088], ["O", 0.421, 0.4094, 0.6447], ["Si", 0.167, 0.3958, 0.9304], ["O", 0.8568, 0.0458, 0.6998], ["O", 0.4391, 0.1833, 0.6424], ["O", 0.1815, 0.3843, 0.653], ["O", 0.5416, 0.3612, 0.7848], ["O", 0.8868, 0.7144, 0.9287], ["O", 0.2795, 0.2438, 0.8079], ["O", 0.3161, 0.6602, 0.6455], ["O", 0.7397, 0.301, 0.6496], ["O", 0.8621, 0.2095, 0.7533], ["Al", 0.369, 0.8397, 0.8841], ["O", 0.1625, 0.4122, 0.9653], ["N", 0.4976, 0.9969, 0.8644], ["Si", 0.8787, 0.6082, 0.7643], ["O", 0.6646, 0.9337, 0.7478], ["O", 0.5291, 0.9667, 0.7924], ["N", 0.3406, 0.1995, 0.9598], ["O", 0.4482, 0.9565, 0.6485], ["N", 0.5149, 0.1457, 0.7529], ["Al", 0.706, 0.274, 0.6892], ["O", 0.2074, 0.8444, 0.8755], ["Si", 0.3795, 0.0425, 0.6614], ["O", 0.5051, 0.6566, 0.8513], ["Si", 0.9023, 0.3316, 0.6588], ["O", 0.8902, 0.1846, 0.6453], ["O", 0.2819, 0.6797, 0.8663], ["O", 0.6715, 0.0837, 0.9125], ["Si", 0.6732, 0.4185, 0.8792], ["N", 0.8156, 0.3187, 0.804], ["O", 0.7427, 0.8179, 0.8823], ["Al", 0.603, 0.3428, 0.7476], ["O", 0.8793, 0.6638, 0.6893], ["O", 0.5743, 0.6694, 0.923], ["O", 0.7211, 0.553, 0.6455], ["O", 0.8977, 0.7359, 0.7437], ["O", 0.9036, 0.0424, 0.8487], ["O", 0.4029, 0.8788, 0.724], ["Si", 0.1404, 0.6028, 0.7836], ["O", 0.2964, 0.0887, 0.8565], ["Si", 0.0142, 0.6889, 0.9394], ["Si", 0.3976, 0.6152, 0.7665], ["Si", 0.9239, 0.2887, 0.783], ["O", 0.2125, 0.1792, 0.6733], ["O", 0.8758, 0.1473, 0.9604], ["O", 0.0752, 0.6436, 0.9131], ["Si", 0.1803, 0.9755, 0.8793], ["O", 0.2098, 0.5817, 0.6964], ["O", 0.7819, 0.4591, 0.7489], ["O", 0.566, 0.3707, 0.9234], ["O", 0.3389, 0.421, 0.698], ["O", 0.6928, 0.886, 0.6469], ["Si", 0.647, 0.1331, 0.8806], ["O", 0.6147, 0.5987, 0.6954], ["O", 0.8007, 0.4461, 0.904], ["O", 0.4449, 0.6758, 0.9676], ["O", 0.7001, 0.5754, 0.9654], ["N", 0.7511, 0.4546, 0.844], ["O", 0.2118, 0.6495, 0.8155], ["Si", 0.6273, 0.9042, 0.7812], ["O", 0.4578, 0.0776, 0.9333], ["O", 0.6426, 0.1149, 0.7082], ["N", 0.3235, 0.4497, 0.7804], ["O", 0.7983, 0.2201, 0.8659], ["O", 0.9108, 0.0326, 0.9096], ["O", 0.0459, 0.0441, 0.9573], ["Al", 0.3351, 0.6001, 0.8416], ["Si", 0.5381, 0.9866, 0.9337], ["Al", 0.7302, 0.7106, 0.9386], ["O", 0.302, 0.5391, 0.9193], ["Si", 0.2967, 0.3454, 0.6674], ["Al", 0.739, 0.4585, 0.9421], ["N", 0.0257, 0.4908, 0.6476]]}, "structure_after_r2scan": {"lattice_angstrom": [[9.567, 5.524, 0.0], [-9.567, 5.524, 0.0], [0.0, 0.0, 46.073]], "sites_fractional": [["Ga", 0.0082, 0.5058, 0.6079], ["Ga", 0.1704, 0.8393, 0.6058], ["Ga", 0.0016, 0.9989, 0.6086], ["Ga", 0.1707, 0.3405, 0.609], ["Ga", 0.3393, 0.6703, 0.6071], ["Ga", 0.3524, 0.1768, 0.6083], ["Ga", 0.499, 0.494, 0.6099], ["Ga", 0.67, 0.8365, 0.61], ["Ga", 0.4999, 0.9941, 0.6097], ["Ga", 0.6706, 0.3286, 0.6131], ["Ga", 0.8181, 0.6487, 0.6113], ["Ga", 0.8383, 0.1647, 0.6057], ["N", 0.1712, 0.6739, 0.5943], ["N", 0.3352, 0.0012, 0.5938], ["N", 0.1744, 0.1699, 0.598], ["N", 0.3355, 0.5005, 0.5942], ["N", 0.5047, 0.8342, 0.5943], ["N", 0.5153, 0.3399, 0.5939], ["N", 0.6634, 0.6657, 0.5962], ["N", 0.8405, 0.0003, 0.5935], ["N", 0.6671, 0.162, 0.5959], ["N", 0.8359, 0.4953, 0.5957], ["N", 0.9939, 0.8252, 0.5978], ["N", 0.0053, 0.3352, 0.5936], ["Ga", 0.1672, 0.6672, 0.552], ["Ga", 0.3345, 0.0005, 0.552], ["Ga", 0.1682, 0.1679, 0.5535], ["Ga", 0.3341, 0.4999, 0.5525], ["Ga", 0.5012, 0.8341, 0.5526], ["Ga", 0.5034, 0.3352, 0.5526], ["Ga", 0.6655, 0.6664, 0.5536], ["Ga", 0.8334, 0.9995, 0.552], ["Ga", 0.6657, 0.1667, 0.5533], ["Ga", 0.8325, 0.4985, 0.5534], ["Ga", 0.9977, 0.831, 0.5532], ["Ga", 0.0012, 0.3338, 0.552], ["N", 0.0, 0.5, 0.5387], ["N", 0.1667, 0.8333, 0.5387], ["N", 0.0, 0.0, 0.5387], ["N", 0.1667, 0.3333, 0.5387], ["N", 0.3333, 0.6667, 0.5387], ["N", 0.3333, 0.1667, 0.5387], ["N", 0.5, 0.5, 0.5387], ["N", 0.6667, 0.8333, 0.5387], ["N", 0.5, 0.0, 0.5387], ["N", 0.6667, 0.3333, 0.5387], ["N", 0.8333, 0.6667, 0.5387], ["N", 0.8333, 0.1667, 0.5387], ["Ga", 0.0, 0.5, 0.4962], ["Ga", 0.1667, 0.8333, 0.4962], ["Ga", 0.0, 0.0, 0.4962], ["Ga", 0.1667, 0.3333, 0.4962], ["Ga", 0.3333, 0.6667, 0.4962], ["Ga", 0.3333, 0.1667, 0.4962], ["Ga", 0.5, 0.5, 0.4962], ["Ga", 0.6667, 0.8333, 0.4962], ["Ga", 0.5, 0.0, 0.4962], ["Ga", 0.6667, 0.3333, 0.4962], ["Ga", 0.8333, 0.6667, 0.4962], ["Ga", 0.8333, 0.1667, 0.4962], ["N", 0.1667, 0.6667, 0.4823], ["N", 0.3333, 1.0, 0.4823], ["N", 0.1667, 0.1667, 0.4823], ["N", 0.3333, 0.5, 0.4823], ["N", 0.5, 0.8333, 0.4823], ["N", 0.5, 0.3333, 0.4823], ["N", 0.6667, 0.6667, 0.4823], ["N", 0.8333, 1.0, 0.4823], ["N", 0.6667, 0.1667, 0.4823], ["N", 0.8333, 0.5, 0.4823], ["N", 0.0, 0.8333, 0.4823], ["N", 1.0, 0.3333, 0.4823], ["Ga", 0.1667, 0.6667, 0.4399], ["Ga", 0.3333, 1.0, 0.4399], ["Ga", 0.1667, 0.1667, 0.4399], ["Ga", 0.3333, 0.5, 0.4399], ["Ga", 0.5, 0.8333, 0.4399], ["Ga", 0.5, 0.3333, 0.4399], ["Ga", 0.6667, 0.6667, 0.4399], ["Ga", 0.8333, 1.0, 0.4399], ["Ga", 0.6667, 0.1667, 0.4399], ["Ga", 0.8333, 0.5, 0.4399], ["Ga", 0.0, 0.8333, 0.4399], ["Ga", 1.0, 0.3333, 0.4399], ["N", 0.0, 0.5, 0.426], ["N", 0.1667, 0.8333, 0.426], ["N", 0.0, 0.0, 0.426], ["N", 0.1667, 0.3333, 0.426], ["N", 0.3333, 0.6667, 0.426], ["N", 0.3333, 0.1667, 0.426], ["N", 0.5, 0.5, 0.426], ["N", 0.6667, 0.8333, 0.426], ["N", 0.5, 0.0, 0.426], ["N", 0.6667, 0.3333, 0.426], ["N", 0.8333, 0.6667, 0.426], ["N", 0.8333, 0.1667, 0.426], ["Ga", 0.0, 0.5, 0.3835], ["Ga", 0.1667, 0.8333, 0.3835], ["Ga", 0.0, 0.0, 0.3835], ["Ga", 0.1667, 0.3333, 0.3835], ["Ga", 0.3333, 0.6667, 0.3835], ["Ga", 0.3333, 0.1667, 0.3835], ["Ga", 0.5, 0.5, 0.3835], ["Ga", 0.6667, 0.8333, 0.3835], ["Ga", 0.5, 0.0, 0.3835], ["Ga", 0.6667, 0.3333, 0.3835], ["Ga", 0.8333, 0.6667, 0.3835], ["Ga", 0.8333, 0.1667, 0.3835], ["N", 0.1667, 0.6667, 0.3696], ["N", 0.3333, 1.0, 0.3696], ["N", 0.1667, 0.1667, 0.3696], ["N", 0.3333, 0.5, 0.3696], ["N", 0.5, 0.8333, 0.3696], ["N", 0.5, 0.3333, 0.3696], ["N", 0.6667, 0.6667, 0.3696], ["N", 0.8333, 1.0, 0.3696], ["N", 0.6667, 0.1667, 0.3696], ["N", 0.8333, 0.5, 0.3696], ["N", 0.0, 0.8333, 0.3696], ["N", 1.0, 0.3333, 0.3696], ["H", 0.3333, 1.0, 0.3475], ["H", 0.1667, 0.1667, 0.3475], ["H", 0.3333, 0.5, 0.3475], ["H", 0.5, 0.8333, 0.3475], ["H", 0.6667, 0.6667, 0.3475], ["H", 0.6667, 0.1667, 0.3475], ["H", 0.8333, 0.5, 0.3475], ["H", 0.0, 0.8333, 0.3475], ["H", 1.0, 0.3333, 0.3475], ["Ga", 0.9931, 0.5019, 0.9971], ["Ga", 0.1646, 0.8311, 0.9982], ["Ga", 0.0006, 0.0007, 0.0006], ["Ga", 0.1609, 0.3396, 0.0005], ["Ga", 0.3399, 0.6636, 0.9998], ["Ga", 0.3314, 0.1715, 0.0001], ["Ga", 0.5019, 0.5057, 0.0034], ["Ga", 0.6572, 0.8377, 0.9963], ["Ga", 0.505, 0.9985, 0.0014], ["Ga", 0.6644, 0.3289, 0.0043], ["Ga", 0.8177, 0.6571, 0.9997], ["Ga", 0.8325, 0.163, 0.9983], ["N", 0.1672, 0.6635, 0.0113], ["N", 0.333, 0.0005, 0.0121], ["N", 0.1633, 0.1701, 0.0137], ["N", 0.3326, 0.4964, 0.0155], ["N", 0.4972, 0.8326, 0.0161], ["N", 0.4994, 0.3365, 0.015], ["N", 0.6633, 0.6756, 0.0143], ["N", 0.831, 0.9969, 0.0133], ["N", 0.6695, 0.1653, 0.0153], ["N", 0.8298, 0.5, 0.0149], ["N", 0.9936, 0.8285, 0.012], ["N", 0.991, 0.3356, 0.0134], ["Ga", 0.1668, 0.6655, 0.055], ["Ga", 0.3336, 0.9995, 0.0555], ["Ga", 0.1661, 0.1677, 0.0562], ["Ga", 0.3329, 0.4997, 0.0571], ["Ga", 0.5005, 0.833, 0.057], ["Ga", 0.4995, 0.3337, 0.0572], ["Ga", 0.6669, 0.6696, 0.0565], ["Ga", 0.832, 0.9992, 0.0556], ["Ga", 0.6679, 0.1657, 0.057], ["Ga", 0.8341, 0.5006, 0.0567], ["Ga", 0.9988, 0.8325, 0.0555], ["Ga", 0.9975, 0.3337, 0.0557], ["N", 0.0, 0.5, 0.0703], ["N", 0.1667, 0.8333, 0.0703], ["N", 0.0, 0.0, 0.0703], ["N", 0.1667, 0.3333, 0.0703], ["N", 0.3333, 0.6667, 0.0703], ["N", 0.3333, 0.1667, 0.0703], ["N", 0.5, 0.5, 0.0703], ["N", 0.6667, 0.8333, 0.0703], ["N", 0.5, 0.0, 0.0703], ["N", 0.6667, 0.3333, 0.0703], ["N", 0.8333, 0.6667, 0.0703], ["N", 0.8333, 0.1667, 0.0703], ["Ga", 0.0, 0.5, 0.1127], ["Ga", 0.1667, 0.8333, 0.1127], ["Ga", 0.0, 0.0, 0.1127], ["Ga", 0.1667, 0.3333, 0.1127], ["Ga", 0.3333, 0.6667, 0.1127], ["Ga", 0.3333, 0.1667, 0.1127], ["Ga", 0.5, 0.5, 0.1127], ["Ga", 0.6667, 0.8333, 0.1127], ["Ga", 0.5, 0.0, 0.1127], ["Ga", 0.6667, 0.3333, 0.1127], ["Ga", 0.8333, 0.6667, 0.1127], ["Ga", 0.8333, 0.1667, 0.1127], ["N", 0.1667, 0.6667, 0.1266], ["N", 0.3333, 1.0, 0.1266], ["N", 0.1667, 0.1667, 0.1266], ["N", 0.3333, 0.5, 0.1266], ["N", 0.5, 0.8333, 0.1266], ["N", 0.5, 0.3333, 0.1266], ["N", 0.6667, 0.6667, 0.1266], ["N", 0.8333, 1.0, 0.1266], ["N", 0.6667, 0.1667, 0.1266], ["N", 0.8333, 0.5, 0.1266], ["N", 0.0, 0.8333, 0.1266], ["N", 1.0, 0.3333, 0.1266], ["Ga", 0.1667, 0.6667, 0.1691], ["Ga", 0.3333, 1.0, 0.1691], ["Ga", 0.1667, 0.1667, 0.1691], ["Ga", 0.3333, 0.5, 0.1691], ["Ga", 0.5, 0.8333, 0.1691], ["Ga", 0.5, 0.3333, 0.1691], ["Ga", 0.6667, 0.6667, 0.1691], ["Ga", 0.8333, 1.0, 0.1691], ["Ga", 0.6667, 0.1667, 0.1691], ["Ga", 0.8333, 0.5, 0.1691], ["Ga", 0.0, 0.8333, 0.1691], ["Ga", 1.0, 0.3333, 0.1691], ["N", 0.0, 0.5, 0.183], ["N", 0.1667, 0.8333, 0.183], ["N", 0.0, 0.0, 0.183], ["N", 0.1667, 0.3333, 0.183], ["N", 0.3333, 0.6667, 0.183], ["N", 0.3333, 0.1667, 0.183], ["N", 0.5, 0.5, 0.183], ["N", 0.6667, 0.8333, 0.183], ["N", 0.5, 0.0, 0.183], ["N", 0.6667, 0.3333, 0.183], ["N", 0.8333, 0.6667, 0.183], ["N", 0.8333, 0.1667, 0.183], ["Ga", 0.0, 0.5, 0.2255], ["Ga", 0.1667, 0.8333, 0.2255], ["Ga", 0.0, 0.0, 0.2255], ["Ga", 0.1667, 0.3333, 0.2255], ["Ga", 0.3333, 0.6667, 0.2255], ["Ga", 0.3333, 0.1667, 0.2255], ["Ga", 0.5, 0.5, 0.2255], ["Ga", 0.6667, 0.8333, 0.2255], ["Ga", 0.5, 0.0, 0.2255], ["Ga", 0.6667, 0.3333, 0.2255], ["Ga", 0.8333, 0.6667, 0.2255], ["Ga", 0.8333, 0.1667, 0.2255], ["N", 0.1667, 0.6667, 0.2394], ["N", 0.3333, 1.0, 0.2394], ["N", 0.1667, 0.1667, 0.2394], ["N", 0.3333, 0.5, 0.2394], ["N", 0.5, 0.8333, 0.2394], ["N", 0.5, 0.3333, 0.2394], ["N", 0.6667, 0.6667, 0.2394], ["N", 0.8333, 1.0, 0.2394], ["N", 0.6667, 0.1667, 0.2394], ["N", 0.8333, 0.5, 0.2394], ["N", 0.0, 0.8333, 0.2394], ["N", 1.0, 0.3333, 0.2394], ["H", 0.3333, 1.0, 0.2615], ["H", 0.1667, 0.1667, 0.2615], ["H", 0.3333, 0.5, 0.2615], ["H", 0.5, 0.8333, 0.2615], ["H", 0.6667, 0.6667, 0.2615], ["H", 0.6667, 0.1667, 0.2615], ["H", 0.8333, 0.5, 0.2615], ["H", 0.0, 0.8333, 0.2615], ["H", 1.0, 0.3333, 0.2615], ["N", 0.0226, 0.2279, 0.8034], ["O", 0.8878, 0.322, 0.6933], ["O", 0.804, 0.5907, 0.7947], ["O", 0.6358, 0.5435, 0.8806], ["Al", 0.1379, 0.6807, 0.8503], ["Al", 0.872, 0.3643, 0.8419], ["Si", 0.4458, 0.684, 0.9321], ["O", 0.2786, 0.6619, 0.7594], ["Si", 0.2027, 0.3405, 0.8077], ["Si", 0.1907, 0.541, 0.6633], ["Si", 0.3852, 0.3326, 0.774], ["O", 0.6623, 0.3963, 0.6964], ["Si", 0.1143, 0.0113, 0.6719], ["Si", 0.4625, 0.0633, 0.7866], ["Al", 0.2001, 0.0745, 0.7891], ["N", 0.4449, 0.8307, 0.92], ["O", 0.0699, 0.4447, 0.7772], ["Si", 0.9016, 0.9614, 0.8779], ["N", 0.5779, 0.2475, 0.8756], ["O", 0.4953, 0.4131, 0.7396], ["Si", 0.4621, 0.1224, 0.8525], ["O", 0.986, 0.9886, 0.6501], ["O", 0.772, 0.9693, 0.8014], ["Al", 0.2583, 0.7167, 0.7209], ["Si", 0.9912, 0.7669, 0.7127], ["Si", 0.2049, 0.1435, 0.9375], ["O", 0.5905, 0.9869, 0.9674], ["O", 0.0178, 0.4989, 0.8608], ["O", 0.193, 0.2705, 0.924], ["O", 0.5202, 0.1719, 0.8178], ["Si", 0.4865, 0.0447, 0.7226], ["O", 0.7686, 0.7125, 0.8372], ["O", 0.027, 0.9275, 0.874], ["Si", 0.8995, 0.0348, 0.9439], ["O", 0.9273, 0.5419, 0.9593], ["O", 0.0515, 0.9277, 0.7013], ["Si", 0.4974, 0.2363, 0.9437], ["O", 0.2394, 0.432, 0.8364], ["O", 0.465, 0.6302, 0.734], ["O", 0.1377, 0.813, 0.9593], ["Si", 0.4856, 0.5183, 0.7158], ["Al", 0.8396, 0.0118, 0.6648], ["O", 0.0457, 0.6624, 0.7738], ["O", 0.0309, 0.3735, 0.9156], ["Si", 0.8487, 0.6299, 0.8289], ["Al", 0.7828, 0.0826, 0.728], ["O", 0.2179, 0.052, 0.9117], ["Si", 0.6578, 0.6822, 0.8632], ["O", 0.2778, 0.1859, 0.7583], ["O", 0.7843, 0.8769, 0.9572], ["O", 0.0116, 0.7105, 0.8347], ["O", 0.4127, 0.0849, 0.6954], ["O", 0.6462, 0.3011, 0.9645], ["Al", 0.9839, 0.4796, 0.8984], ["O", 0.1185, 0.7418, 0.7168], ["O", 0.2968, 0.9883, 0.7917], ["O", 0.0289, 0.9894, 0.8017], ["O", 0.2091, 0.953, 0.6548], ["O", 0.5237, 0.7351, 0.7869], ["Si", 0.7226, 0.551, 0.6805], ["Si", 0.9332, 0.0519, 0.8134], ["Al", 0.6733, 0.3537, 0.8092], ["O", 0.4207, 0.4042, 0.6443], ["Si", 0.1715, 0.4034, 0.931], ["O", 0.8605, 0.0451, 0.7002], ["O", 0.4454, 0.1827, 0.6422], ["O", 0.1842, 0.3819, 0.6536], ["O", 0.5473, 0.3637, 0.7852], ["O", 0.8987, 0.7269, 0.9281], ["O", 0.2848, 0.2472, 0.808], ["O", 0.3207, 0.6576, 0.6457], ["O", 0.7449, 0.3005, 0.6499], ["O", 0.8711, 0.2121, 0.7535], ["Al", 0.3759, 0.8439, 0.8844], ["O", 0.1652, 0.4212, 0.966], ["N", 0.5048, 0.0019, 0.865], ["Si", 0.885, 0.6093, 0.7641], ["O", 0.6687, 0.9374, 0.7485], ["O", 0.5293, 0.9658, 0.7928], ["N", 0.3452, 0.2052, 0.9602], ["O", 0.4524, 0.9553, 0.6483], ["N", 0.5206, 0.147, 0.7531], ["Al", 0.7125, 0.2752, 0.6896], ["O", 0.2147, 0.8488, 0.8765], ["Si", 0.3853, 0.0423, 0.6614], ["O", 0.5164, 0.6661, 0.851], ["Si", 0.907, 0.3304, 0.6591], ["O", 0.893, 0.1823, 0.6456], ["O", 0.2907, 0.685, 0.8664], ["O", 0.678, 0.0923, 0.913], ["Si", 0.6799, 0.4237, 0.8786], ["N", 0.8198, 0.3203, 0.8042], ["O", 0.7515, 0.8213, 0.8833], ["Al", 0.6081, 0.3444, 0.7481], ["O", 0.8831, 0.6636, 0.6881], ["O", 0.5798, 0.6725, 0.9234], ["O", 0.7208, 0.5492, 0.645], ["O", 0.902, 0.7349, 0.7428], ["O", 0.9108, 0.045, 0.8489], ["O", 0.4057, 0.8796, 0.7242], ["Si", 0.1473, 0.6072, 0.7836], ["O", 0.302, 0.0911, 0.8563], ["Si", 0.0202, 0.6937, 0.9391], ["Si", 0.4038, 0.6175, 0.7663], ["Si", 0.9297, 0.2918, 0.7834], ["O", 0.2171, 0.1773, 0.6737], ["O", 0.8837, 0.1523, 0.9605], ["O", 0.0807, 0.6463, 0.913], ["Si", 0.1882, 0.9803, 0.8796], ["O", 0.2167, 0.5795, 0.6967], ["O", 0.7879, 0.4595, 0.749], ["O", 0.5694, 0.3736, 0.9236], ["O", 0.3456, 0.4201, 0.6981], ["O", 0.6985, 0.8823, 0.6473], ["Si", 0.6536, 0.1391, 0.8808], ["O", 0.619, 0.5994, 0.6949], ["O", 0.8056, 0.4517, 0.904], ["O", 0.4546, 0.682, 0.9683], ["O", 0.7097, 0.5826, 0.9644], ["N", 0.7588, 0.4599, 0.8438], ["O", 0.2205, 0.6549, 0.8154], ["Si", 0.6309, 0.9067, 0.7818], ["O", 0.4624, 0.0809, 0.9345], ["O", 0.6475, 0.1155, 0.7084], ["N", 0.3287, 0.4521, 0.7802], ["O", 0.806, 0.2271, 0.8666], ["O", 0.9184, 0.0399, 0.9093], ["O", 0.0522, 0.0486, 0.9571], ["Al", 0.3455, 0.6072, 0.8415], ["Si", 0.5452, 0.9925, 0.934], ["Al", 0.7396, 0.7179, 0.9375], ["O", 0.3073, 0.5463, 0.9202], ["Si", 0.2999, 0.3435, 0.6677], ["Al", 0.7424, 0.4605, 0.9418], ["N", 0.0303, 0.4898, 0.6479]]}, "definitions": "The barrier for holes is the channel's valence edge less the insulator's, and that for electrons is the insulator's conduction edge less the channel's. By our own rule, the glass's valence edge passes over one filled level for every 20 anions, which in oxides usually puts it 0.2 to 0.7 eV under the highest, and with nitrogen can put it further. Its conduction edge passes over up to as many empty levels that are spread over fewer than ten atoms.", "run_times": ["r²SCAN and HSE06 on the channel's crystal (4 atoms): 11 s on 16 vCPUs (Intel Xeon).", "melt, quench and vibrations of the glass with PET-MAD, 6 runs (119 atoms): 1,341 to 2,160 s each on 4 vCPUs (AMD EPYC, Intel Xeon).", "r²SCAN relaxation of the glass in the DFT code, 6 runs (119 atoms): 107 to 405 s each on 16 vCPUs (AMD EPYC, Intel Xeon).", "levels of the glass in the DFT code, once with HSE06 and twice with dielectric-dependent PBE0, 6 runs (119 atoms): 224 to 442 s each on 16 vCPUs (AMD EPYC, Intel Xeon).", "melt and quench of the insulator on the channel with PET-MAD, 10 runs (303 atoms): 1,388 to 3,026 s each on 16 vCPUs (AMD EPYC).", "r²SCAN relaxation of the stack in the DFT code, 10 runs (393 atoms): 323 to 1,605 s each on 16 vCPUs (Intel Xeon)."]}